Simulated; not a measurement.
{"formula": "K3Ag2MnBr9", "space_group": "P-3m1", "property": "magnetic ground state among collinear orders", "method": {"name": "r²SCAN+U+rVV10 (U = 1.7 eV on Mn)", "program": "dft", "known_error": "On oxides and halides with a U in our tests, it told rightly whether a magnet has a net moment or is an antiferromagnet in 158 of 184, missed measured ordered moments by 0.3 μB on average, and gave an order to 10 of 11 that really have none. Its competing phases and elements may have used any of our builds. Put on one zero, their energies agreed within 0.13 meV per atom in nine of ten, but about one magnetic run in fifty ended in another state."}, "notes": ["The moments are spins alone, and a site's is that within a sphere whose radius is about 0.4 of its atom's shortest bond.", "A label such as Br2 counts that element's sites, in the structure's order."], "caution": "Some of these results are doubtful; see the notes after them.", "values": {"magnetic_order": "antiferromagnetic", "kind_of_order_is_decided_in_this_method": true, "net_moment_μB_per_formula_unit": 0.0, "site_moments_μB": {"Ag": [0.09, -0.09], "Mn": [4.3, -4.3], "Br2": [0.04, -0.04]}, "list_of_orders": [{"order": "the ground state's order (spins opposed in none of the Mn–Mn pairs at 7.48 Å and all at 9.23 Å)", "energy_meV_per_magnetic_atom": -62}, {"order": "spins opposed in 2/3 of the Mn–Mn pairs at 7.48 Å and none at 9.23 Å", "energy_meV_per_magnetic_atom": -34}, {"order": "spins opposed in 2/3 of the Mn–Mn pairs at 7.48 Å and all at 9.23 Å", "energy_meV_per_magnetic_atom": -2.1}, {"order": "parallel spins", "energy_meV_per_magnetic_atom": 0}]}, "structure": {"cell": {"a": 7.479, "c": 9.215}, "sites": [["K", "1a", 0, 0, 0], ["K", "2d", "1/3", "2/3", 0.33], ["Ag", "2d", "1/3", "2/3", 0.8331], ["Mn", "1b", 0, 0, 0.5], ["Br", "3e", 0.5, 0, 0], ["Br", "6i", 0.1637, 0.8363, 0.6619]], "relaxed_in": "r²SCAN+U+rVV10 (U = 1.7 eV on Mn)", "starting_structure": "a calculated one from the Alexandria database"}, "ground_state": {"method": "r²SCAN+U+rVV10", "program": "dft", "energy_above_hull_meV_per_atom": 40}, "notes_on_the_results": {"notes": ["By their coarse meshes of k-points, the list's energies can be several meV off.", "Spins are parallel out to 7.48 Å, and opposed in all of the Mn–Mn pairs at 9.21 Å and in all at 11.87 Å. The spins form alternating (001) layers, 9.2 Å apart. With its spins parallel, the net moment is 4.29 μB per formula unit, which counts the spin outside the spheres too.", "This is the lowest state found from nine collinear starts. The list's distances and energies, per Mn, are from rougher runs with fewer k-points, on the structure relaxed from parallel spins. With the two compared states relaxed and with the full k-points, this state lies 59 meV per Mn below parallel spins.", "The electrons with a U may settle in several states, and this is the lowest that a search found in this cell.", "The ground state's Fermi level lies about 0.6 eV below a gap of about 2.2 eV, with 4 holes between them for every 30 atoms.", "The crystal comes out as a metal with its U, which suits insulators: a U favours moments, and an order of charges or orbitals that would open a gap can be missed."]}}